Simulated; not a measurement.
{"formula": "YPtGa4", "space_group": "Cmcm", "property": "Bader charges", "method": {"name": "r²SCAN, with Bader's analysis of the density", "program": "our DFT code", "known_error": "In our tests on over 100 crystals, our DFT code's and VASP's mean charges of an element differed by 0.01 e in the median, and by about 0.3 e at most, in perchlorates, where our DFT code's match a calculation with all the electrons."}, "notes": ["Sites are numbered by element in the order of the structure's list, and are given only where an element's atoms differ by 0.05 e or more.", "A Bader charge is not an oxidation state: in a salt it's usually smaller, and in an alloy it also counts how the atoms share the space.", "Our own script averages the atoms' charges, and gives any maximum of the density on a bond between two like atoms of a non-metal or metalloid to those atoms.", "Electrons between the atoms, as in an electride, count as an atom's unless the density has a maximum there.", "The values leave out spin–orbit coupling."], "structure": {"cell": {"a": 4.236, "b": 15.338, "c": 6.695}, "sites": [["Y", "4c", 0, 0.3759, 0.25], ["Pt", "4c", 0, 0.7205, 0.25], ["Ga", "4a", 0, 0, 0], ["Ga", "4c", 0, 0.5602, 0.25], ["Ga", "8f", 0, 0.1775, 0.0495]], "relaxed_in": "r²SCAN", "starting_structure": "a calculated one from the Alexandria database"}, "values": {"mean_charges_e": {"Y": 1.67, "Pt": -1.61, "Ga": -0.01}, "charges_of_unlike_sites_e": {"Ga1": -0.35, "Ga2": -0.11, "Ga3": 0.2}, "mean_basin_volumes_Å3": {"Y": 15.8, "Pt": 23.2, "Ga": 17.4}}, "ground_state": {"method": "r²SCAN", "program": "our DFT code", "energy_above_hull_meV_per_atom": 17, "magnetic_order": "none"}, "run_times": {"this_property": ["Our DFT code, r²SCAN single point with Bader charges (12 atoms, 384 k-points): 52 s on 4 vCPUs (AMD EPYC)."]}}